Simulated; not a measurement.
{"formula": "Rh7Ir5", "space_group": "Cmmm", "property": "Bader charges", "method": {"name": "r²SCAN, with Bader's analysis of the density", "program": "our DFT code", "known_error": "In our tests on over 100 crystals, our DFT code's and VASP's mean charges of an element differed by 0.01 e in the median, and by about 0.3 e at most, in perchlorates, where our DFT code's match a calculation with all the electrons."}, "notes": ["Sites are numbered by element in the order of the structure's list, and are given only where an element's atoms differ by 0.05 e or more.", "A Bader charge is not an oxidation state: in a salt it's usually smaller, and in an alloy it also counts how the atoms share the space.", "Our own script averages the atoms' charges, and gives any maximum of the density on a bond between two like atoms of a non-metal or metalloid to those atoms.", "Electrons between the atoms, as in an electride, count as an atom's unless the density has a maximum there.", "The values leave out spin–orbit coupling."], "values": {"mean_charges_e": {"Rh": 0.06, "Ir": -0.08}, "charges_of_unlike_sites_e": {"Rh1": 0.01, "Rh2": 0.08, "Rh3": 0.06, "Ir1": -0.11, "Ir2": -0.06, "Ir3": -0.09}, "mean_basin_volumes_Å3": {"Rh": 13.3, "Ir": 14.7}}, "structure": {"cell": {"a": 5.397, "b": 16.198, "c": 3.819}, "sites": [["Rh", "2a", 0, 0, 0], ["Rh", "4i", 0, 0.1679, 0], ["Rh", "8q", 0.2485, 0.4171, 0.5], ["Ir", "2b", 0.5, 0, 0], ["Ir", "4f", 0.25, 0.25, 0.5], ["Ir", "4i", 0, 0.3341, 0]], "relaxed_in": "r²SCAN", "starting_structure": "a calculated one from the Alexandria database"}, "ground_state": {"method": "r²SCAN", "program": "our DFT code", "energy_above_hull_meV_per_atom": 4, "magnetic_order": "none"}, "run_times": {"this_property": ["Our DFT code, r²SCAN single point with Bader charges (12 atoms, 486 k-points): 2.0 min on 4 vCPUs (Intel Xeon)."]}}